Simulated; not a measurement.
{"formula": "PuNi4Au", "space_group": "F-43m", "property": "magnetic ground state among collinear orders", "method": {"name": "r²SCAN", "program": "dft", "known_error": "On compounds of Ce, Yb and the actinides in our tests, it told rightly whether a magnet has a net moment or is an antiferromagnet in 29 of 41, and gave moments to 30 of 43 that have no magnetic order."}, "notes": ["The moments are spins alone, and a site's is that within a sphere whose radius is about 0.4 of its atom's shortest bond.", "The values with spin–orbit coupling rest on a further run, with no atom moved and the spins started along c. All the others leave it out. A small change in an actinide's spin doesn't show that the coupling matters little.", "The polarisation is averaged over about 0.1 eV.", "Moments that are too large can reverse the polarisation's sign, as they do in iron.", "A partly filled 5f shell has several states in r²SCAN, and a calculation can end in one that is up to 0.1 eV per atom above the lowest, with another gap and another ranking of the magnetic orders. In our tests, r²SCAN's volumes for metals with moments on plutonium ran from 6% too small to 10% too large.", "The moments on plutonium are the spins alone, without the orbital moment, which opposes the spin and is usually as large or larger. The real moments on plutonium, and their order, may be quite different, and in many such metals they vanish. With five 5f electrons plutonium's real moment is about 1 μB at most, and with six it is zero, so a larger spin here doesn't mean a larger real moment.", "In our tests r²SCAN made most magnetic metals' net moments too large, a few by over half. A weak moment can be several times too large, and even a large one may not be real.", "DFT can miss strong correlation in the 5f bands of plutonium, so the real states at the Fermi level may be quite different."], "caution": "Some of these results are doubtful; see the notes after them.", "structure": {"cell": {"a": 6.948}, "sites": [["Pu", "4a", 0, 0, 0], ["Ni", "16e", 0.6243, 0.6243, 0.6243], ["Au", "4c", 0.25, 0.25, 0.25]], "relaxed_in": "r²SCAN", "starting_structure": "a calculated one from the Alexandria database"}, "values": {"magnetic_order": "ferrimagnetic", "kind_of_order_is_decided_in_this_method": true, "net_moment_μB_per_formula_unit": 3.24, "magnetisation_T": 0.45, "site_moments_μB": {"Pu": 4.43, "Ni": -0.45}, "spin_polarisation_at_fermi_level_percent": 64, "with_spin_orbit": {"sizes_of_spin_moments_μB": {"Pu": 4.21, "Ni": 0.44}, "net_spin_moment_μB_per_formula_unit": 3.06}, "without_it_on_the_same_k_points": {"sizes_of_spin_moments_μB": {"Pu": 4.42, "Ni": 0.45}, "net_spin_moment_μB_per_formula_unit": 3.22}, "list_of_orders_from_another_structure_or_filling": [{"order": "spins opposed in 2/3 of the Pu–Pu pairs at 4.91 Å and 1/3 at 6.95 Å", "energy_meV_per_magnetic_atom": -45}, {"order": "parallel spins on Pu with Ni opposed", "energy_meV_per_magnetic_atom": 0}, {"order": "spins opposed in half of the Pu–Pu pairs at 4.91 Å and all at 6.95 Å", "energy_meV_per_magnetic_atom": 7.9}, {"order": "spins opposed in 2/3 of the Pu–Pu pairs at 4.91 Å and none at 6.95 Å", "energy_meV_per_magnetic_atom": 42}]}, "ground_state": {"method": "r²SCAN", "program": "dft", "energy_above_hull_meV_per_atom": 8}, "notes_on_the_results": {"notes": ["By their coarse meshes of k-points, the list's energies can be several meV off.", "This is the lowest state found from five collinear starts. The list's distances and energies, per Pu, are from rougher runs with fewer k-points, on the structure to which parallel spins first relaxed. With the two compared states relaxed and with the full k-points, the best other state of short period whose large spins aren't parallel (spins opposed in half of the pairs at 4.91 Å and all at 6.95 Å) lies 145 meV per Pu higher. An order that turns over less often, as with two layers up and two down, or unevenly, as with one spin in four, lies closer to parallel spins, at +91 meV per Pu with the full k-points, but isn't counted as the best other state.", "Parallel spins gain 139 meV per Pu by a distortion that changes the crystal's symmetry, to which an opposed order led. Much of that gain may come from another filling of the f orbitals, and not from the atoms' moves.", "Another order, which lay 7.9 meV per Pu above parallel spins in the rougher runs, has no final run on this state's structure. So their lead may be smaller.", "The list is from before parallel spins gained 139 meV per Pu, so its differences hold much of that gain, and aren't couplings of the spins.", "Spin–orbit coupling takes the ground state's density of states at the Fermi level from 0.54 to 0.71 per eV per atom. So large a change may come from a sharp peak, and is then unreliable."]}}